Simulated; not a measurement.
{"material": "amorphous Y₀.₆Ge₀.₄O₁.₇ on 4H-SiC", "family": "amorphous insulators on GaN and silicon carbide", "design": {"channel": "4H-SiC", "host": "Y", "guest": "Ge", "share": 0.4, "nitrogen": 0}, "what": "one periodic stack of amorphous Y₀.₆Ge₀.₄O₁.₇ and 4H-SiC(0001), with two interfaces", "formula": "Y22C120Ge15H24O75Si120", "method": "Quenched from the melt with the learned potential PET-MAD, and partly relaxed in r²SCAN with the channel's inner planes held. The barriers use this stack's line-up, HSE06 edges for the channel, and dielectric-dependent PBE0 edges for the vibrating glass. The channel is two mirrored halves, whose backs are capped with hydrogen and face each other across a gap.", "check_against_measurements": {"summary": "Barriers for holes were compared with 18 photoemission values from three groups, mostly of simple oxides on GaN. A change of insulator within one group's values was 0.63 eV off, against 1.03 eV for predicting no change, but among the metal oxides alone it was hardly better than predicting no change. Barriers for electrons failed the same check (1.6 eV off, no better than no change), and oxynitrides, the interface's own dipole and the other properties are unchecked.", "properties": {"barrier for holes": {"bar": "missed, with an error in a change of 0.63 eV, where 0.5 was allowed and predicting no change gives 1.03", "least_change_taken_as_resolved": "0.65 eV"}}, "failed": {"barrier for electrons": "an error in a change of 1.63 eV, against a bar of 0.50 and 1.60 for predicting no change"}}, "known_limit": "Against 12 measured cases on GaN and SiC, ten of this method's conduction edges were within about 0.8 eV, as often high as low. MgO's was about 3 eV too low, and that of an oxide of Al and Ti 1.5 eV too high. So a change in the barrier for electrons between insulators was no better than predicting none.", "caveats": ["By our own rule, a cell is partly crystallised if its cations' strongest Bragg peak is over half a perfect crystal's. Glassy ones have 0.15 to 0.4 of it, and some lie between.", "The hybrid's gaps of these glasses can miss those of real films by about 2 eV either way. Silica's is 9.9 eV against a measured 8.9 (Afanas'ev and Stesmans, 2000), and MgO's barriers on GaN are 2.3 eV for holes and 0.1 for electrons, against a measured 1.2 and 2.8 (Supardan and colleagues, 2019)."], "quench_ps": 13.8, "partly_crystallised": false, "strongest_bragg_peak_of_the_cations": 0.252, "barriers_ev": {"electrons": null, "holes": null}, "r2scan_gap_at_one_k_point_ev": 0.0, "largest_force_left_ev_angstrom": 0.041, "structure_from_learned_potential": {"lattice_angstrom": [[9.228, 5.328, 0.0], [-9.228, 5.328, 0.0], [0.0, 0.0, 46.469]], "sites_fractional": [["Si", 0.9998, 0.504, 0.5905], ["Si", 0.1655, 0.8331, 0.5907], ["Si", 0.9979, 0.9977, 0.5888], ["Si", 0.168, 0.3339, 0.5908], ["Si", 0.33, 0.6658, 0.5904], ["Si", 0.3315, 0.1657, 0.5913], ["Si", 0.4986, 0.5051, 0.5902], ["Si", 0.6666, 0.8362, 0.5898], ["Si", 0.4958, 0.9988, 0.5898], ["Si", 0.6663, 0.3305, 0.5915], ["Si", 0.8325, 0.6698, 0.5907], ["Si", 0.8377, 0.1708, 0.5905], ["C", 0.1659, 0.6683, 0.5761], ["C", 0.3313, 0.0012, 0.5762], ["C", 0.1659, 0.1657, 0.5767], ["C", 0.3323, 0.5001, 0.5759], ["C", 0.4994, 0.8332, 0.5765], ["C", 0.4995, 0.3345, 0.5778], ["C", 0.6667, 0.6695, 0.5763], ["C", 0.8331, 0.0019, 0.5762], ["C", 0.6676, 0.1666, 0.5766], ["C", 0.8301, 0.501, 0.5774], ["C", 0.9985, 0.832, 0.5757], ["C", 0.0016, 0.3361, 0.5764], ["Si", 0.1665, 0.6669, 0.536], ["Si", 0.3327, 0.0003, 0.536], ["Si", 0.1668, 0.1665, 0.536], ["Si", 0.3329, 0.4999, 0.5359], ["Si", 0.4998, 0.8331, 0.536], ["Si", 0.4998, 0.3333, 0.5365], ["Si", 0.6666, 0.6671, 0.5358], ["Si", 0.833, 0.0004, 0.5357], ["Si", 0.667, 0.167, 0.5361], ["Si", 0.8325, 0.5002, 0.5364], ["Si", 0.9997, 0.8326, 0.5357], ["Si", 0.0004, 0.334, 0.5361], ["C", 0.1667, 0.5, 0.5221], ["C", 0.3333, 0.8333, 0.5221], ["C", 0.1667, 1.0, 0.5221], ["C", 0.3333, 0.3333, 0.5221], ["C", 0.5, 0.6667, 0.5221], ["C", 0.5, 0.1667, 0.5221], ["C", 0.6667, 0.5, 0.5221], ["C", 0.8333, 0.8333, 0.5221], ["C", 0.6667, 1.0, 0.5221], ["C", 0.8333, 0.3333, 0.5221], ["C", 0.0, 0.6667, 0.5221], ["C", 0.0, 0.1667, 0.5221], ["Si", 0.1667, 0.5, 0.4814], ["Si", 0.3333, 0.8333, 0.4814], ["Si", 0.1667, 1.0, 0.4814], ["Si", 0.3333, 0.3333, 0.4814], ["Si", 0.5, 0.6667, 0.4814], ["Si", 0.5, 0.1667, 0.4814], ["Si", 0.6667, 0.5, 0.4814], ["Si", 0.8333, 0.8333, 0.4814], ["Si", 0.6667, 1.0, 0.4814], ["Si", 0.8333, 0.3333, 0.4814], ["Si", 0.0, 0.6667, 0.4814], ["Si", 0.0, 0.1667, 0.4814], ["C", 0.1667, 0.6667, 0.4678], ["C", 0.3333, 0.0, 0.4678], ["C", 0.1667, 0.1667, 0.4678], ["C", 0.3333, 0.5, 0.4678], ["C", 0.5, 0.8333, 0.4678], ["C", 0.5, 0.3333, 0.4678], ["C", 0.6667, 0.6667, 0.4678], ["C", 0.8333, 0.0, 0.4678], ["C", 0.6667, 0.1667, 0.4678], ["C", 0.8333, 0.5, 0.4678], ["C", 0.0, 0.8333, 0.4678], ["C", 0.0, 0.3333, 0.4678], ["Si", 0.1667, 0.6667, 0.4272], ["Si", 0.3333, 0.0, 0.4272], ["Si", 0.1667, 0.1667, 0.4272], ["Si", 0.3333, 0.5, 0.4272], ["Si", 0.5, 0.8333, 0.4272], ["Si", 0.5, 0.3333, 0.4272], ["Si", 0.6667, 0.6667, 0.4272], ["Si", 0.8333, 0.0, 0.4272], ["Si", 0.6667, 0.1667, 0.4272], ["Si", 0.8333, 0.5, 0.4272], ["Si", 0.0, 0.8333, 0.4272], ["Si", 0.0, 0.3333, 0.4272], ["C", 1.0, 0.5, 0.4138], ["C", 0.1667, 0.8333, 0.4138], ["C", 0.0, 0.0, 0.4138], ["C", 0.1667, 0.3333, 0.4138], ["C", 0.3333, 0.6667, 0.4138], ["C", 0.3333, 0.1667, 0.4138], ["C", 0.5, 0.5, 0.4138], ["C", 0.6667, 0.8333, 0.4138], ["C", 0.5, 1.0, 0.4138], ["C", 0.6667, 0.3333, 0.4138], ["C", 0.8333, 0.6667, 0.4138], ["C", 0.8333, 0.1667, 0.4138], ["Si", 1.0, 0.5, 0.373], ["Si", 0.1667, 0.8333, 0.373], ["Si", 0.0, 0.0, 0.373], ["Si", 0.1667, 0.3333, 0.373], ["Si", 0.3333, 0.6667, 0.373], ["Si", 0.3333, 0.1667, 0.373], ["Si", 0.5, 0.5, 0.373], ["Si", 0.6667, 0.8333, 0.373], ["Si", 0.5, 1.0, 0.373], ["Si", 0.6667, 0.3333, 0.373], ["Si", 0.8333, 0.6667, 0.373], ["Si", 0.8333, 0.1667, 0.373], ["C", 0.1667, 0.6667, 0.3594], ["C", 0.3333, 0.0, 0.3594], ["C", 0.1667, 0.1667, 0.3594], ["C", 0.3333, 0.5, 0.3594], ["C", 0.5, 0.8333, 0.3594], ["C", 0.5, 0.3333, 0.3594], ["C", 0.6667, 0.6667, 0.3594], ["C", 0.8333, 0.0, 0.3594], ["C", 0.6667, 0.1667, 0.3594], ["C", 0.8333, 0.5, 0.3594], ["C", 0.0, 0.8333, 0.3594], ["C", 0.0, 0.3333, 0.3594], ["H", 0.1667, 0.6667, 0.3364], ["H", 0.3333, 0.0, 0.3364], ["H", 0.1667, 0.1667, 0.3364], ["H", 0.3333, 0.5, 0.3364], ["H", 0.5, 0.8333, 0.3364], ["H", 0.5, 0.3333, 0.3364], ["H", 0.6667, 0.6667, 0.3364], ["H", 0.8333, 0.0, 0.3364], ["H", 0.6667, 0.1667, 0.3364], ["H", 0.8333, 0.5, 0.3364], ["H", 0.0, 0.8333, 0.3364], ["H", 0.0, 0.3333, 0.3364], ["Si", 0.0055, 0.5041, 0.0006], ["Si", 0.1733, 0.8357, 0.9998], ["Si", 0.9995, 0.9981, 0.998], ["Si", 0.1711, 0.3392, 0.9988], ["Si", 0.3349, 0.6657, 0.0012], ["Si", 0.331, 0.1642, 0.9995], ["Si", 0.5017, 0.5022, 0.0005], ["Si", 0.6685, 0.8369, 0.998], ["Si", 0.5031, 0.0059, 0.0004], ["Si", 0.6645, 0.3363, 0.001], ["Si", 0.8401, 0.6695, 0.9972], ["Si", 0.8366, 0.1703, 0.9985], ["C", 0.1707, 0.6691, 0.0145], ["C", 0.3353, 0.0023, 0.0145], ["C", 0.1653, 0.1679, 0.0124], ["C", 0.3362, 0.5014, 0.0146], ["C", 0.5016, 0.8352, 0.0134], ["C", 0.4978, 0.334, 0.0141], ["C", 0.6707, 0.6693, 0.0122], ["C", 0.8349, 0.0025, 0.0128], ["C", 0.671, 0.1715, 0.0137], ["C", 0.835, 0.502, 0.0135], ["C", 0.004, 0.8349, 0.013], ["C", 0.0031, 0.3349, 0.0134], ["Si", 0.1673, 0.6673, 0.0543], ["Si", 0.3333, 0.0003, 0.0542], ["Si", 0.1658, 0.1666, 0.0532], ["Si", 0.3336, 0.4999, 0.0544], ["Si", 0.5005, 0.8336, 0.0537], ["Si", 0.4993, 0.3333, 0.0541], ["Si", 0.668, 0.6676, 0.0531], ["Si", 0.8337, 0.0005, 0.0533], ["Si", 0.6679, 0.1676, 0.0539], ["Si", 0.8336, 0.5008, 0.0537], ["Si", 0.0005, 0.8336, 0.0533], ["Si", 0.0004, 0.333, 0.0537], ["C", 0.1667, 0.5, 0.0676], ["C", 0.3333, 0.8333, 0.0676], ["C", 0.1667, 1.0, 0.0676], ["C", 0.3333, 0.3333, 0.0676], ["C", 0.5, 0.6667, 0.0676], ["C", 0.5, 0.1667, 0.0676], ["C", 0.6667, 0.5, 0.0676], ["C", 0.8333, 0.8333, 0.0676], ["C", 0.6667, 1.0, 0.0676], ["C", 0.8333, 0.3333, 0.0676], ["C", 0.0, 0.6667, 0.0676], ["C", 0.0, 0.1667, 0.0676], ["Si", 0.1667, 0.5, 0.1084], ["Si", 0.3333, 0.8333, 0.1084], ["Si", 0.1667, 1.0, 0.1084], ["Si", 0.3333, 0.3333, 0.1084], ["Si", 0.5, 0.6667, 0.1084], ["Si", 0.5, 0.1667, 0.1084], ["Si", 0.6667, 0.5, 0.1084], ["Si", 0.8333, 0.8333, 0.1084], ["Si", 0.6667, 1.0, 0.1084], ["Si", 0.8333, 0.3333, 0.1084], ["Si", 0.0, 0.6667, 0.1084], ["Si", 0.0, 0.1667, 0.1084], ["C", 0.1667, 0.6667, 0.1219], ["C", 0.3333, 0.0, 0.1219], ["C", 0.1667, 0.1667, 0.1219], ["C", 0.3333, 0.5, 0.1219], ["C", 0.5, 0.8333, 0.1219], ["C", 0.5, 0.3333, 0.1219], ["C", 0.6667, 0.6667, 0.1219], ["C", 0.8333, 0.0, 0.1219], ["C", 0.6667, 0.1667, 0.1219], ["C", 0.8333, 0.5, 0.1219], ["C", 0.0, 0.8333, 0.1219], ["C", 0.0, 0.3333, 0.1219], ["Si", 0.1667, 0.6667, 0.1626], ["Si", 0.3333, 0.0, 0.1626], ["Si", 0.1667, 0.1667, 0.1626], ["Si", 0.3333, 0.5, 0.1626], ["Si", 0.5, 0.8333, 0.1626], ["Si", 0.5, 0.3333, 0.1626], ["Si", 0.6667, 0.6667, 0.1626], ["Si", 0.8333, 0.0, 0.1626], ["Si", 0.6667, 0.1667, 0.1626], ["Si", 0.8333, 0.5, 0.1626], ["Si", 0.0, 0.8333, 0.1626], ["Si", 0.0, 0.3333, 0.1626], ["C", 1.0, 0.5, 0.176], ["C", 0.1667, 0.8333, 0.176], ["C", 0.0, 0.0, 0.176], ["C", 0.1667, 0.3333, 0.176], ["C", 0.3333, 0.6667, 0.176], ["C", 0.3333, 0.1667, 0.176], ["C", 0.5, 0.5, 0.176], ["C", 0.6667, 0.8333, 0.176], ["C", 0.5, 1.0, 0.176], ["C", 0.6667, 0.3333, 0.176], ["C", 0.8333, 0.6667, 0.176], ["C", 0.8333, 0.1667, 0.176], ["Si", 1.0, 0.5, 0.2167], ["Si", 0.1667, 0.8333, 0.2167], ["Si", 0.0, 0.0, 0.2167], ["Si", 0.1667, 0.3333, 0.2167], ["Si", 0.3333, 0.6667, 0.2167], ["Si", 0.3333, 0.1667, 0.2167], ["Si", 0.5, 0.5, 0.2167], ["Si", 0.6667, 0.8333, 0.2167], ["Si", 0.5, 1.0, 0.2167], ["Si", 0.6667, 0.3333, 0.2167], ["Si", 0.8333, 0.6667, 0.2167], ["Si", 0.8333, 0.1667, 0.2167], ["C", 0.1667, 0.6667, 0.2303], ["C", 0.3333, 0.0, 0.2303], ["C", 0.1667, 0.1667, 0.2303], ["C", 0.3333, 0.5, 0.2303], ["C", 0.5, 0.8333, 0.2303], ["C", 0.5, 0.3333, 0.2303], ["C", 0.6667, 0.6667, 0.2303], ["C", 0.8333, 0.0, 0.2303], ["C", 0.6667, 0.1667, 0.2303], ["C", 0.8333, 0.5, 0.2303], ["C", 0.0, 0.8333, 0.2303], ["C", 0.0, 0.3333, 0.2303], ["H", 0.1667, 0.6667, 0.2533], ["H", 0.3333, 0.0, 0.2533], ["H", 0.1667, 0.1667, 0.2533], ["H", 0.3333, 0.5, 0.2533], ["H", 0.5, 0.8333, 0.2533], ["H", 0.5, 0.3333, 0.2533], ["H", 0.6667, 0.6667, 0.2533], ["H", 0.8333, 0.0, 0.2533], ["H", 0.6667, 0.1667, 0.2533], ["H", 0.8333, 0.5, 0.2533], ["H", 0.0, 0.8333, 0.2533], ["H", 0.0, 0.3333, 0.2533], ["O", 0.7156, 0.3438, 0.7381], ["O", 0.3402, 0.9086, 0.8329], ["Ge", 0.557, 0.3771, 0.798], ["Ge", 0.3322, 0.0351, 0.7122], ["O", 0.3458, 0.3948, 0.9162], ["Ge", 0.1116, 0.5587, 0.7852], ["O", 0.1901, 0.3653, 0.9641], ["Y", 0.0194, 0.0065, 0.8603], ["O", 0.0199, 0.2618, 0.8423], ["O", 0.9237, 0.5667, 0.909], ["O", 0.6997, 0.8041, 0.7722], ["Y", 0.5059, 0.3543, 0.6522], ["O", 0.7806, 0.0791, 0.7964], ["O", 0.8463, 0.1769, 0.6259], ["O", 0.421, 0.4456, 0.683], ["O", 0.8406, 0.1803, 0.9632], ["O", 0.985, 0.9813, 0.6241], ["O", 0.4599, 0.734, 0.7232], ["O", 0.4847, 0.3851, 0.8319], ["Y", 0.9558, 0.987, 0.7183], ["O", 0.8397, 0.8858, 0.8267], ["O", 0.5665, 0.5981, 0.8663], ["O", 0.5956, 0.2548, 0.9037], ["O", 0.1551, 0.5613, 0.8222], ["O", 0.9906, 0.9988, 0.7691], ["Ge", 0.5741, 0.9125, 0.7118], ["O", 0.9299, 0.4204, 0.783], ["Ge", 0.5516, 0.732, 0.8888], ["Ge", 0.8325, 0.9442, 0.7911], ["Y", 0.4874, 0.6324, 0.7643], ["O", 0.9887, 0.9836, 0.9632], ["O", 0.9358, 0.919, 0.6739], ["O", 0.8285, 0.6844, 0.6263], ["Ge", 0.8133, 0.4041, 0.7053], ["O", 0.7477, 0.0166, 0.7278], ["O", 0.1873, 0.084, 0.703], ["O", 0.4783, 0.6513, 0.813], ["Y", 0.3836, 0.328, 0.7206], ["Y", 0.6532, 0.127, 0.76], ["O", 0.7365, 0.8373, 0.8934], ["O", 0.2152, 0.5434, 0.6814], ["O", 0.0129, 0.7986, 0.8557], ["Y", 0.3913, 0.852, 0.9365], ["O", 0.7276, 0.4876, 0.6862], ["Ge", 0.1689, 0.4347, 0.8469], ["Ge", 0.3473, 0.5068, 0.9441], ["O", 0.2438, 0.5761, 0.7613], ["O", 0.6705, 0.8478, 0.9635], ["Y", 0.0463, 0.388, 0.6521], ["Y", 0.8268, 0.2788, 0.822], ["Ge", 0.6578, 0.1458, 0.8895], ["Y", 0.0349, 0.8267, 0.933], ["Y", 0.7909, 0.6515, 0.8431], ["O", 0.3282, 0.6603, 0.6246], ["Y", 0.2088, 0.7666, 0.8656], ["Y", 0.442, 0.6448, 0.6598], ["Ge", 0.713, 0.6315, 0.7031], ["O", 0.7264, 0.5487, 0.7989], ["Y", 0.659, 0.1211, 0.6517], ["O", 0.3277, 0.1673, 0.6271], ["Ge", 0.8199, 0.8276, 0.6443], ["O", 0.4353, 0.3801, 0.7731], ["O", 0.5057, 0.0162, 0.9664], ["O", 0.8666, 0.748, 0.7247], ["O", 0.6784, 0.7133, 0.6741], ["O", 0.8443, 0.4623, 0.8502], ["O", 0.328, 0.1594, 0.9651], ["O", 0.1719, 0.2537, 0.7459], ["O", 0.3346, 0.653, 0.9658], ["O", 0.0127, 0.5074, 0.9663], ["O", 0.0108, 0.9937, 0.9042], ["Ge", 0.1879, 0.1454, 0.7713], ["O", 0.6526, 0.3421, 0.9659], ["O", 0.5012, 0.5169, 0.6253], ["O", 0.4558, 0.1921, 0.6915], ["O", 0.4806, 0.9347, 0.7829], ["O", 0.6774, 0.84, 0.626], ["O", 0.2349, 0.8642, 0.6966], ["O", 0.5687, 0.9093, 0.6751], ["O", 0.1181, 0.5162, 0.8763], ["O", 0.4419, 0.772, 0.8665], ["O", 0.4386, 0.6729, 0.9194], ["O", 0.6641, 0.1113, 0.8527], ["Y", 0.4679, 0.3031, 0.9346], ["O", 0.4898, 0.9973, 0.6241], ["Y", 0.1608, 0.9856, 0.6548], ["Y", 0.2814, 0.9326, 0.791], ["O", 0.2328, 0.8542, 0.9069], ["O", 0.5941, 0.5474, 0.7323], ["O", 0.1695, 0.3301, 0.6254], ["O", 0.306, 0.0793, 0.7514], ["O", 0.6586, 0.3141, 0.6269], ["Y", 0.8243, 0.9937, 0.9327], ["Ge", 0.93, 0.4598, 0.8821], ["Ge", 0.4299, 0.5152, 0.839], ["O", 0.6144, 0.2484, 0.7974], ["O", 0.4897, 0.4962, 0.9649], ["O", 0.8553, 0.2796, 0.8967], ["O", 0.2181, 0.1017, 0.8055], ["O", 0.4894, 0.0119, 0.7257], ["O", 0.1897, 0.8351, 0.9651], ["Y", 0.5375, 0.899, 0.8262], ["O", 0.8374, 0.2896, 0.6829], ["O", 0.9735, 0.5452, 0.7208], ["O", 0.9954, 0.5068, 0.6249], ["Y", 0.8359, 0.3735, 0.9417], ["Y", 0.8562, 0.5807, 0.7586], ["Y", 0.2129, 0.6619, 0.7155], ["O", 0.6168, 0.0001, 0.9116], ["O", 0.0897, 0.7128, 0.7782], ["O", 0.8574, 0.6733, 0.9628], ["O", 0.1606, 0.8403, 0.6251]]}, "structure_after_r2scan": {"lattice_angstrom": [[9.228, 5.328, 0.0], [-9.228, 5.328, 0.0], [0.0, 0.0, 46.469]], "sites_fractional": [["Si", 0.999, 0.502, 0.5904], ["Si", 0.1647, 0.832, 0.5906], ["Si", 0.9963, 0.9957, 0.5888], ["Si", 0.1665, 0.3327, 0.5907], ["Si", 0.3302, 0.6652, 0.5901], ["Si", 0.3294, 0.1634, 0.5909], ["Si", 0.4977, 0.5025, 0.59], ["Si", 0.6654, 0.8341, 0.5894], ["Si", 0.4946, 0.9971, 0.5893], ["Si", 0.6651, 0.328, 0.5914], ["Si", 0.8316, 0.6673, 0.5904], ["Si", 0.8358, 0.1681, 0.5901], ["C", 0.1643, 0.6661, 0.576], ["C", 0.3292, 0.9987, 0.5759], ["C", 0.1635, 0.1635, 0.5766], ["C", 0.3307, 0.4977, 0.5758], ["C", 0.498, 0.831, 0.5761], ["C", 0.4977, 0.3317, 0.5776], ["C", 0.6648, 0.6667, 0.5761], ["C", 0.8314, 0.9994, 0.5759], ["C", 0.6656, 0.164, 0.5763], ["C", 0.8286, 0.4981, 0.5773], ["C", 0.9968, 0.8296, 0.5756], ["C", 0.9996, 0.3337, 0.5762], ["Si", 0.1667, 0.6671, 0.5359], ["Si", 0.3328, 0.0002, 0.5358], ["Si", 0.1667, 0.1665, 0.536], ["Si", 0.3331, 0.5, 0.5358], ["Si", 0.5001, 0.8332, 0.5358], ["Si", 0.4999, 0.3332, 0.5364], ["Si", 0.6668, 0.667, 0.5358], ["Si", 0.8332, 0.0004, 0.5356], ["Si", 0.6672, 0.1669, 0.5359], ["Si", 0.8327, 0.5, 0.5363], ["Si", 0.0, 0.8327, 0.5356], ["Si", 0.0006, 0.334, 0.536], ["C", 0.1667, 0.5, 0.5221], ["C", 0.3333, 0.8333, 0.5221], ["C", 0.1667, 1.0, 0.5221], ["C", 0.3333, 0.3333, 0.5221], ["C", 0.5, 0.6667, 0.5221], ["C", 0.5, 0.1667, 0.5221], ["C", 0.6667, 0.5, 0.5221], ["C", 0.8333, 0.8333, 0.5221], ["C", 0.6667, 1.0, 0.5221], ["C", 0.8333, 0.3333, 0.5221], ["C", 0.0, 0.6667, 0.5221], ["C", 0.0, 0.1667, 0.5221], ["Si", 0.1667, 0.5, 0.4814], ["Si", 0.3333, 0.8333, 0.4814], ["Si", 0.1667, 1.0, 0.4814], ["Si", 0.3333, 0.3333, 0.4814], ["Si", 0.5, 0.6667, 0.4814], ["Si", 0.5, 0.1667, 0.4814], ["Si", 0.6667, 0.5, 0.4814], ["Si", 0.8333, 0.8333, 0.4814], ["Si", 0.6667, 1.0, 0.4814], ["Si", 0.8333, 0.3333, 0.4814], ["Si", 0.0, 0.6667, 0.4814], ["Si", 0.0, 0.1667, 0.4814], ["C", 0.1667, 0.6667, 0.4678], ["C", 0.3333, 0.0, 0.4678], ["C", 0.1667, 0.1667, 0.4678], ["C", 0.3333, 0.5, 0.4678], ["C", 0.5, 0.8333, 0.4678], ["C", 0.5, 0.3333, 0.4678], ["C", 0.6667, 0.6667, 0.4678], ["C", 0.8333, 0.0, 0.4678], ["C", 0.6667, 0.1667, 0.4678], ["C", 0.8333, 0.5, 0.4678], ["C", 0.0, 0.8333, 0.4678], ["C", 0.0, 0.3333, 0.4678], ["Si", 0.1667, 0.6667, 0.4272], ["Si", 0.3333, 0.0, 0.4272], ["Si", 0.1667, 0.1667, 0.4272], ["Si", 0.3333, 0.5, 0.4272], ["Si", 0.5, 0.8333, 0.4272], ["Si", 0.5, 0.3333, 0.4272], ["Si", 0.6667, 0.6667, 0.4272], ["Si", 0.8333, 0.0, 0.4272], ["Si", 0.6667, 0.1667, 0.4272], ["Si", 0.8333, 0.5, 0.4272], ["Si", 0.0, 0.8333, 0.4272], ["Si", 0.0, 0.3333, 0.4272], ["C", 1.0, 0.5, 0.4138], ["C", 0.1667, 0.8333, 0.4138], ["C", 0.0, 0.0, 0.4138], ["C", 0.1667, 0.3333, 0.4138], ["C", 0.3333, 0.6667, 0.4138], ["C", 0.3333, 0.1667, 0.4138], ["C", 0.5, 0.5, 0.4138], ["C", 0.6667, 0.8333, 0.4138], ["C", 0.5, 1.0, 0.4138], ["C", 0.6667, 0.3333, 0.4138], ["C", 0.8333, 0.6667, 0.4138], ["C", 0.8333, 0.1667, 0.4138], ["Si", 1.0, 0.5, 0.373], ["Si", 0.1667, 0.8333, 0.373], ["Si", 0.0, 0.0, 0.373], ["Si", 0.1667, 0.3333, 0.373], ["Si", 0.3333, 0.6667, 0.373], ["Si", 0.3333, 0.1667, 0.373], ["Si", 0.5, 0.5, 0.373], ["Si", 0.6667, 0.8333, 0.373], ["Si", 0.5, 1.0, 0.373], ["Si", 0.6667, 0.3333, 0.373], ["Si", 0.8333, 0.6667, 0.373], ["Si", 0.8333, 0.1667, 0.373], ["C", 0.1667, 0.6667, 0.3594], ["C", 0.3333, 0.0, 0.3594], ["C", 0.1667, 0.1667, 0.3594], ["C", 0.3333, 0.5, 0.3594], ["C", 0.5, 0.8333, 0.3594], ["C", 0.5, 0.3333, 0.3594], ["C", 0.6667, 0.6667, 0.3594], ["C", 0.8333, 0.0, 0.3594], ["C", 0.6667, 0.1667, 0.3594], ["C", 0.8333, 0.5, 0.3594], ["C", 0.0, 0.8333, 0.3594], ["C", 0.0, 0.3333, 0.3594], ["H", 0.1667, 0.6667, 0.3364], ["H", 0.3333, 0.0, 0.3364], ["H", 0.1667, 0.1667, 0.3364], ["H", 0.3333, 0.5, 0.3364], ["H", 0.5, 0.8333, 0.3364], ["H", 0.5, 0.3333, 0.3364], ["H", 0.6667, 0.6667, 0.3364], ["H", 0.8333, 0.0, 0.3364], ["H", 0.6667, 0.1667, 0.3364], ["H", 0.8333, 0.5, 0.3364], ["H", 0.0, 0.8333, 0.3364], ["H", 0.0, 0.3333, 0.3364], ["Si", 0.0048, 0.5035, 0.0003], ["Si", 0.1743, 0.8352, 0.0002], ["Si", 0.0003, 0.9979, 0.9987], ["Si", 0.172, 0.3388, 0.9987], ["Si", 0.3345, 0.6643, 0.0011], ["Si", 0.332, 0.1646, 0.9993], ["Si", 0.5025, 0.5016, 0.0006], ["Si", 0.6683, 0.8353, 0.9985], ["Si", 0.5039, 0.0059, 0.0], ["Si", 0.6648, 0.3358, 0.0007], ["Si", 0.8394, 0.6689, 0.9975], ["Si", 0.8369, 0.1688, 0.9989], ["C", 0.1697, 0.667, 0.0143], ["C", 0.3355, 0.0017, 0.0144], ["C", 0.1652, 0.167, 0.0125], ["C", 0.3362, 0.5004, 0.0144], ["C", 0.5004, 0.8338, 0.0132], ["C", 0.4979, 0.3329, 0.0138], ["C", 0.67, 0.6679, 0.0125], ["C", 0.834, 0.0007, 0.013], ["C", 0.6707, 0.1703, 0.0135], ["C", 0.8341, 0.5005, 0.0135], ["C", 0.0038, 0.8333, 0.0131], ["C", 0.0027, 0.3337, 0.0132], ["Si", 0.1675, 0.6671, 0.0543], ["Si", 0.334, 0.0007, 0.0542], ["Si", 0.1665, 0.167, 0.0534], ["Si", 0.334, 0.5001, 0.0544], ["Si", 0.5005, 0.8338, 0.0538], ["Si", 0.4997, 0.3334, 0.0541], ["Si", 0.6681, 0.6675, 0.0534], ["Si", 0.8339, 0.0006, 0.0535], ["Si", 0.668, 0.1678, 0.0539], ["Si", 0.8339, 0.5008, 0.0538], ["Si", 0.0009, 0.8336, 0.0535], ["Si", 0.0008, 0.3334, 0.0537], ["C", 0.1667, 0.5, 0.0676], ["C", 0.3333, 0.8333, 0.0676], ["C", 0.1667, 1.0, 0.0676], ["C", 0.3333, 0.3333, 0.0676], ["C", 0.5, 0.6667, 0.0676], ["C", 0.5, 0.1667, 0.0676], ["C", 0.6667, 0.5, 0.0676], ["C", 0.8333, 0.8333, 0.0676], ["C", 0.6667, 1.0, 0.0676], ["C", 0.8333, 0.3333, 0.0676], ["C", 0.0, 0.6667, 0.0676], ["C", 0.0, 0.1667, 0.0676], ["Si", 0.1667, 0.5, 0.1084], ["Si", 0.3333, 0.8333, 0.1084], ["Si", 0.1667, 1.0, 0.1084], ["Si", 0.3333, 0.3333, 0.1084], ["Si", 0.5, 0.6667, 0.1084], ["Si", 0.5, 0.1667, 0.1084], ["Si", 0.6667, 0.5, 0.1084], ["Si", 0.8333, 0.8333, 0.1084], ["Si", 0.6667, 1.0, 0.1084], ["Si", 0.8333, 0.3333, 0.1084], ["Si", 0.0, 0.6667, 0.1084], ["Si", 0.0, 0.1667, 0.1084], ["C", 0.1667, 0.6667, 0.1219], ["C", 0.3333, 0.0, 0.1219], ["C", 0.1667, 0.1667, 0.1219], ["C", 0.3333, 0.5, 0.1219], ["C", 0.5, 0.8333, 0.1219], ["C", 0.5, 0.3333, 0.1219], ["C", 0.6667, 0.6667, 0.1219], ["C", 0.8333, 0.0, 0.1219], ["C", 0.6667, 0.1667, 0.1219], ["C", 0.8333, 0.5, 0.1219], ["C", 0.0, 0.8333, 0.1219], ["C", 0.0, 0.3333, 0.1219], ["Si", 0.1667, 0.6667, 0.1626], ["Si", 0.3333, 0.0, 0.1626], ["Si", 0.1667, 0.1667, 0.1626], ["Si", 0.3333, 0.5, 0.1626], ["Si", 0.5, 0.8333, 0.1626], ["Si", 0.5, 0.3333, 0.1626], ["Si", 0.6667, 0.6667, 0.1626], ["Si", 0.8333, 0.0, 0.1626], ["Si", 0.6667, 0.1667, 0.1626], ["Si", 0.8333, 0.5, 0.1626], ["Si", 0.0, 0.8333, 0.1626], ["Si", 0.0, 0.3333, 0.1626], ["C", 1.0, 0.5, 0.176], ["C", 0.1667, 0.8333, 0.176], ["C", 0.0, 0.0, 0.176], ["C", 0.1667, 0.3333, 0.176], ["C", 0.3333, 0.6667, 0.176], ["C", 0.3333, 0.1667, 0.176], ["C", 0.5, 0.5, 0.176], ["C", 0.6667, 0.8333, 0.176], ["C", 0.5, 1.0, 0.176], ["C", 0.6667, 0.3333, 0.176], ["C", 0.8333, 0.6667, 0.176], ["C", 0.8333, 0.1667, 0.176], ["Si", 1.0, 0.5, 0.2167], ["Si", 0.1667, 0.8333, 0.2167], ["Si", 0.0, 0.0, 0.2167], ["Si", 0.1667, 0.3333, 0.2167], ["Si", 0.3333, 0.6667, 0.2167], ["Si", 0.3333, 0.1667, 0.2167], ["Si", 0.5, 0.5, 0.2167], ["Si", 0.6667, 0.8333, 0.2167], ["Si", 0.5, 1.0, 0.2167], ["Si", 0.6667, 0.3333, 0.2167], ["Si", 0.8333, 0.6667, 0.2167], ["Si", 0.8333, 0.1667, 0.2167], ["C", 0.1667, 0.6667, 0.2303], ["C", 0.3333, 0.0, 0.2303], ["C", 0.1667, 0.1667, 0.2303], ["C", 0.3333, 0.5, 0.2303], ["C", 0.5, 0.8333, 0.2303], ["C", 0.5, 0.3333, 0.2303], ["C", 0.6667, 0.6667, 0.2303], ["C", 0.8333, 0.0, 0.2303], ["C", 0.6667, 0.1667, 0.2303], ["C", 0.8333, 0.5, 0.2303], ["C", 0.0, 0.8333, 0.2303], ["C", 0.0, 0.3333, 0.2303], ["H", 0.1667, 0.6667, 0.2533], ["H", 0.3333, 0.0, 0.2533], ["H", 0.1667, 0.1667, 0.2533], ["H", 0.3333, 0.5, 0.2533], ["H", 0.5, 0.8333, 0.2533], ["H", 0.5, 0.3333, 0.2533], ["H", 0.6667, 0.6667, 0.2533], ["H", 0.8333, 0.0, 0.2533], ["H", 0.6667, 0.1667, 0.2533], ["H", 0.8333, 0.5, 0.2533], ["H", 0.0, 0.8333, 0.2533], ["H", 0.0, 0.3333, 0.2533], ["O", 0.7071, 0.3274, 0.7383], ["O", 0.325, 0.8993, 0.8335], ["Ge", 0.547, 0.363, 0.7973], ["Ge", 0.3158, 0.0197, 0.7121], ["O", 0.3497, 0.3978, 0.9161], ["Ge", 0.1087, 0.5523, 0.7851], ["O", 0.1909, 0.3635, 0.9638], ["Y", 0.9561, 0.9621, 0.8648], ["O", 0.0146, 0.2665, 0.8388], ["O", 0.9138, 0.5478, 0.9081], ["O", 0.6943, 0.7904, 0.7679], ["Y", 0.4989, 0.3429, 0.6518], ["O", 0.7648, 0.0576, 0.7955], ["O", 0.8417, 0.1715, 0.6254], ["O", 0.404, 0.4272, 0.6816], ["O", 0.8405, 0.1744, 0.9632], ["O", 0.9805, 0.9751, 0.6239], ["O", 0.449, 0.7202, 0.7223], ["O", 0.494, 0.3906, 0.8321], ["Y", 0.9356, 0.9654, 0.7184], ["O", 0.8187, 0.8538, 0.8239], ["O", 0.5591, 0.5939, 0.8672], ["O", 0.5907, 0.2439, 0.903], ["O", 0.1652, 0.5699, 0.8215], ["O", 0.9813, 0.9871, 0.7684], ["Ge", 0.561, 0.8983, 0.7108], ["O", 0.9278, 0.4135, 0.7836], ["Ge", 0.5479, 0.736, 0.8878], ["Ge", 0.8177, 0.9235, 0.7897], ["Y", 0.4776, 0.618, 0.7635], ["O", 0.9873, 0.9811, 0.964], ["O", 0.9244, 0.9108, 0.6735], ["O", 0.8255, 0.6785, 0.6259], ["Ge", 0.8027, 0.3869, 0.7055], ["O", 0.7346, 0.0039, 0.7264], ["O", 0.1686, 0.066, 0.7034], ["O", 0.4772, 0.6422, 0.8124], ["Y", 0.3698, 0.3135, 0.7195], ["Y", 0.6355, 0.1068, 0.7595], ["O", 0.7356, 0.8541, 0.8864], ["O", 0.2075, 0.5353, 0.6808], ["O", 0.9835, 0.7738, 0.8572], ["Y", 0.3867, 0.8473, 0.937], ["O", 0.7145, 0.4676, 0.6861], ["Ge", 0.1648, 0.435, 0.8456], ["Ge", 0.3502, 0.5058, 0.9446], ["O", 0.236, 0.5637, 0.7607], ["O", 0.6677, 0.841, 0.9639], ["Y", 0.0377, 0.3797, 0.6523], ["Y", 0.8147, 0.262, 0.8207], ["Ge", 0.6503, 0.1323, 0.889], ["Y", 0.0318, 0.8189, 0.9349], ["Y", 0.7684, 0.6212, 0.8416], ["O", 0.3278, 0.6588, 0.6242], ["Y", 0.19, 0.7584, 0.8663], ["Y", 0.4312, 0.6307, 0.6595], ["Ge", 0.701, 0.6137, 0.7023], ["O", 0.7194, 0.5307, 0.797], ["Y", 0.6537, 0.1074, 0.6514], ["O", 0.3217, 0.1606, 0.6265], ["Ge", 0.8121, 0.8181, 0.644], ["O", 0.4277, 0.3698, 0.7727], ["O", 0.5072, 0.0148, 0.9658], ["O", 0.8559, 0.7279, 0.7233], ["O", 0.6692, 0.695, 0.6729], ["O", 0.8361, 0.4434, 0.8492], ["O", 0.328, 0.1589, 0.9648], ["O", 0.1656, 0.2487, 0.7459], ["O", 0.3329, 0.6496, 0.9653], ["O", 0.0074, 0.5043, 0.9658], ["O", 0.9947, 0.9712, 0.9078], ["Ge", 0.1777, 0.1353, 0.7703], ["O", 0.6543, 0.3404, 0.9654], ["O", 0.4975, 0.5089, 0.625], ["O", 0.4362, 0.1746, 0.6904], ["O", 0.4625, 0.9175, 0.7826], ["O", 0.6743, 0.8366, 0.6255], ["O", 0.2219, 0.8497, 0.6961], ["O", 0.5581, 0.8932, 0.6741], ["O", 0.1113, 0.5076, 0.8755], ["O", 0.4248, 0.7551, 0.8655], ["O", 0.4525, 0.6796, 0.9201], ["O", 0.654, 0.0962, 0.8522], ["Y", 0.4691, 0.3014, 0.9346], ["O", 0.4858, 0.993, 0.6235], ["Y", 0.1544, 0.9804, 0.6547], ["Y", 0.2679, 0.9246, 0.7917], ["O", 0.2253, 0.845, 0.9072], ["O", 0.5758, 0.532, 0.7302], ["O", 0.1655, 0.3287, 0.6253], ["O", 0.2954, 0.0663, 0.7506], ["O", 0.6549, 0.3073, 0.6266], ["Y", 0.8227, 0.9895, 0.9349], ["Ge", 0.9209, 0.4414, 0.8813], ["Ge", 0.4246, 0.5104, 0.8395], ["O", 0.5994, 0.2308, 0.7968], ["O", 0.4921, 0.4957, 0.9649], ["O", 0.8488, 0.261, 0.8958], ["O", 0.2171, 0.1004, 0.8039], ["O", 0.4772, 0.9987, 0.7244], ["O", 0.1919, 0.8335, 0.9656], ["Y", 0.5199, 0.8855, 0.8259], ["O", 0.8274, 0.275, 0.6825], ["O", 0.9644, 0.5278, 0.7201], ["O", 0.9933, 0.5017, 0.6247], ["Y", 0.8338, 0.3621, 0.9415], ["Y", 0.8534, 0.5682, 0.758], ["Y", 0.2033, 0.6502, 0.7154], ["O", 0.6062, 0.9844, 0.9107], ["O", 0.0841, 0.704, 0.7768], ["O", 0.852, 0.6701, 0.963], ["O", 0.1577, 0.8372, 0.6249]]}, "definitions": "The barrier for holes is the channel's valence edge less the insulator's, and that for electrons is the insulator's conduction edge less the channel's. By our own rule, the glass's valence edge passes over one filled level for every 20 anions, which in oxides usually puts it 0.2 to 0.7 eV under the highest, and with nitrogen can put it further. Its conduction edge passes over up to as many empty levels that are spread over fewer than ten atoms.", "notes_on_the_results": {"why_null": "Most of this design's stacks have no gap, so charge can cross their interfaces and pin the line-up. The mean barriers are left null, as are those of each stack with no gap."}, "run_times": ["r²SCAN and HSE06 on the channel's crystal (8 atoms): 8 s on 16 vCPUs (Intel Xeon).", "melt, quench and vibrations of the glass with PET-MAD, 6 runs (108 atoms): 858 to 2,234 s each on 4 vCPUs (AMD EPYC, Intel Xeon).", "r²SCAN relaxation of the glass in the DFT code, 6 runs (108 atoms): 226 to 385 s each on 16 vCPUs (AMD EPYC, Intel Xeon).", "levels of the glass in the DFT code, once with HSE06 and twice with dielectric-dependent PBE0, 6 runs (108 atoms): 315 to 548 s each on 16 vCPUs (AMD EPYC).", "melt and quench of the insulator on the channel with PET-MAD, 10 runs (280 atoms): 700 to 2,148 s each on 16 vCPUs (AMD EPYC, Intel Xeon).", "r²SCAN relaxation of the stack in the DFT code, 10 runs (376 atoms): 176 to 709 s each on 16 vCPUs (AMD EPYC, Intel Xeon)."]}